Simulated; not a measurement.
{"formula": "Cs2RbAs", "space_group": "P6_3/mmc", "property": "phonon spectrum", "method": {"name": "harmonic phonons by finite displacements in r²SCAN+rVV10", "program": "The DFT code for the forces and phonopy 4.13 for the interpolation, with our own scripts for the force constants and sums", "known_error": "In our tests of r²SCAN on insulators without moments, the highest optical frequency at Γ, without any longitudinal shift, was typically 1.3% from the measured one (91 crystals) and the entropy at 298 K 1.2% (62), with nine in ten within about 6 and 4%, but one soft polar mode was 30% too low."}, "notes": ["The force constants are from frozen waves at 4 distinct wavevectors, on a superlattice that is at least 12 Å across. The softest waves were calculated again with more k-points.", "The band gap in r²SCAN+rVV10 is too small for Born charges, so the LO–TO splitting is left out near Γ, and the top of each band of modes may be too low. So may the highest frequency, and any gap between the bands may be too wide or not be real.", "The sums over the modes are given whether or not the crystal survives to each temperature, and leave out anharmonicity and thermal expansion.", "An instability between the calculated wavevectors could be missed, as could a weak one to a uniform strain.", "The Debye temperature is that of a Debye spectrum with the same mean frequency, and can lie far from the usual one, which rests on the sound waves.", "The dispersion's lines are in the reciprocal axes of the conventional cell, and run from Γ up to the wave that doubles the primitive cell. A point with * is interpolated, which is least sure for the lowest branches, and can make a real mode imaginary. Without the LO–TO splitting, its longitudinal modes may be too low at ζ = 0, and any interpolated point is less sure."], "caution": "Some of these results are doubtful; see the notes after them.", "values": {"has_imaginary_modes": false, "highest_frequency_cm-1": 107, "optical_frequencies_at_gamma_cm-1": [33, 33, 35, 35, 39, 39, 50, 52, 52, 63, 63, 63, 63, 74, 79, 79, 97, 103, 103, 104, 104], "frequencies_at_zone_boundary_cm-1": {"M": [16, 16, 29, 31, 34, 37, 39, 43, 51, 52, 55, 56, 60, 65, 66, 73, 77, 79, 87, 89, 103, 104, 104, 104], "A": [16, 16, 16, 16, 34, 34, 46, 46, 47, 47, 47, 47, 63, 63, 63, 63, 74, 74, 103, 103, 104, 104, 104, 104], "L": [21, 21, 30, 30, 35, 35, 46, 46, 48, 48, 59, 59, 60, 60, 64, 64, 74, 74, 93, 93, 103, 103, 105, 105]}, "dispersion_cm-1": {"(ζ, 0, 0)": {"ζ = 0": [0, 0, 0, 33, 33, 35, 35, 39, 39, 50, 52, 52, 63, 63, 63, 63, 74, 79, 79, 97, 103, 103, 104, 104], "ζ = 1/8*": [8, 9, 20, 28, 34, 35, 37, 40, 42, 52, 52, 54, 60, 61, 65, 67, 73, 79, 79, 95, 103, 104, 104, 105], "ζ = 1/4*": [15, 18, 21, 31, 32, 36, 38, 42, 46, 54, 54, 56, 60, 64, 65, 71, 73, 79, 80, 89, 103, 104, 104, 107], "ζ = 3/8*": [15, 19, 26, 30, 30, 40, 40, 42, 50, 52, 55, 55, 63, 64, 66, 72, 76, 82, 83, 86, 103, 103, 104, 107], "ζ = 1/2": [16, 16, 29, 31, 34, 37, 39, 43, 51, 52, 55, 56, 60, 65, 66, 73, 77, 79, 87, 89, 103, 104, 104, 104]}, "(ζ, ζ, 0)": {"ζ = 0": [0, 0, 0, 33, 33, 35, 35, 39, 39, 50, 52, 52, 63, 63, 63, 63, 74, 79, 79, 97, 103, 103, 104, 104], "ζ = 1/6*": [17, 21, 23, 23, 34, 38, 40, 43, 47, 52, 55, 56, 62, 64, 68, 72, 73, 80, 80, 87, 102, 104, 104, 107], "ζ = 1/4*": [13, 21, 24, 33, 34, 38, 40, 42, 54, 54, 56, 59, 62, 67, 72, 75, 78, 79, 81, 85, 98, 100, 105, 107], "ζ = 1/3*": [6, 26, 27, 27, 36, 38, 38, 44, 54, 54, 60, 60, 62, 68, 74, 74, 80, 80, 87, 87, 92, 95, 106, 106], "ζ = 1/2": [16, 16, 29, 31, 34, 37, 39, 43, 51, 52, 55, 56, 60, 65, 66, 73, 77, 79, 87, 89, 103, 104, 104, 104]}, "(0, 0, ζ)": {"ζ = 0": [0, 0, 0, 33, 33, 35, 35, 39, 39, 50, 52, 52, 63, 63, 63, 63, 74, 79, 79, 97, 103, 103, 104, 104], "ζ = 1/8*": [4, 4, 10, 30, 30, 38, 38, 39, 41, 50, 51, 51, 63, 63, 63, 63, 76, 77, 80, 100, 103, 103, 104, 104], "ζ = 1/4*": [8, 8, 19, 25, 25, 39, 42, 42, 43, 49, 51, 51, 63, 63, 63, 63, 74, 76, 87, 104, 104, 104, 104, 104], "ζ = 3/8*": [12, 12, 21, 21, 28, 38, 44, 45, 45, 47, 49, 49, 63, 63, 63, 63, 73, 75, 96, 104, 104, 104, 104, 106], "ζ = 1/2": [16, 16, 16, 16, 34, 34, 46, 46, 47, 47, 47, 47, 63, 63, 63, 63, 74, 74, 103, 103, 104, 104, 104, 104]}}, "density_of_states": {"bin_width_cm-1": 10, "percent_of_modes": [0, 5, 9, 12, 11, 13, 15, 9, 7, 4, 15]}, "mean_frequency_cm-1": 61, "mean_frequency_by_element_cm-1": {"Cs": 49, "Rb": 63, "As": 82}, "debye_temperature_of_the_mean_frequency_K": 117, "widest_gap_cm-1": 0, "zero_point_energy_meV_per_atom": 11.3, "vibrational_free_energy_meV_per_atom": {"50 K": 8, "100 K": -6, "200 K": -48, "298 K": -103, "600 K": -317, "1000 K": -660}, "vibrational_entropy_J_per_K_mol_atoms": {"50 K": 17.3, "100 K": 32.2, "200 K": 48.8, "298 K": 58.6, "600 K": 75.9, "1000 K": 88.7}, "isochoric_heat_capacity_J_per_K_mol_atoms": {"50 K": 19.0, "100 K": 23.2, "200 K": 24.5, "298 K": 24.7, "600 K": 24.9, "1000 K": 24.9}, "isochoric_specific_heat_at_298_K_J_per_g_K": 0.232, "mean_on_site_force_constant_N_per_m": {"Cs": 22, "Rb": 24, "As": 32}, "rms_displacement_along_one_axis_at_298_K_Å": {"Cs": 0.216, "Rb": 0.247, "As": 0.171}, "rms_displacement_along_one_axis_at_0_K_Å": {"Cs": 0.057, "Rb": 0.066, "As": 0.057}, "rms_displacement_by_axis_at_298_K_Å": {"Cs": {"c": 0.182, "perpendicular to c": 0.231}, "Rb": {"c": 0.352, "perpendicular to c": 0.171}, "As": {"c": 0.179, "perpendicular to c": 0.166}}}, "structure": {"cell": {"a": 6.056, "c": 11.28}, "sites": [["Cs", "4f", "1/3", "2/3", 0.5828], ["Rb", "2b", 0, 0, 0.25], ["As", "2c", "1/3", "2/3", 0.25]], "relaxed_in": "r²SCAN+rVV10", "starting_structure": "a calculated one, made by putting other elements into a structure from the Materials Project or the Crystallography Open Database and relaxing it with the learned potential PET-OMat"}, "ground_state": {"method": "r²SCAN+rVV10", "program": "dft", "energy_above_hull_meV_per_atom": 0, "magnetic_order": "none"}, "notes_on_the_results": {"notes": ["With so small a gap the electrons are smeared by 0.15 eV, as a metal's are, which can put some of them across it.", "The zone's boundary is listed only where a wave doubles the cell. The softest mode there has 64% of its kinetic energy on Cs and 31% on Rb. Rb moves furthest.", "The spectrum has no gap wider than 6 cm⁻¹.", "The remaining notes are on the crystal's structure and ground state.", "In r²SCAN+rVV10, a gap as narrow as this crystal's is often half the real one, or less."]}, "run_times": {"this_property": ["r²SCAN+rVV10 single point (8 atoms, 384 k-points): 56 s on 4 vCPUs (Intel Xeon).", "r²SCAN+rVV10 single point, 27 runs: from 20 s (8 atoms, 384 k-points) to 7.2 min (16 atoms, 432 k-points) on 16 vCPUs, summing to 57 min.", "phonopy, phonon spectrum and thermal properties from given force constants (8 atoms): 1 s on 4 vCPUs (Intel Xeon).", "phonopy, phonon density of states from given force constants (8 atoms): 1 s on 4 vCPUs (Intel Xeon).", "phonopy, phonon dispersion from given force constants (8 atoms): 1 s on 4 vCPUs (Intel Xeon).", "Together these used 15 vCPU-hours."]}}